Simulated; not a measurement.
{"formula": "AlTaO4", "space_group": "Pbcn", "property": "barrier to an ion's migration", "of": {"ion": "O", "charge": -2, "mechanism": "vacancy", "path": "the easiest"}, "method": {"name": "r²SCAN in a supercell, on paths from nudged elastic bands in the learned potential PET-MAD", "program": "The DFT code, with UPET 0.3.1 and ASE 3.30 for the paths", "known_error": "For doubly charged ions in crystals without moments we have compared only four barriers with measurements, which plain r²SCAN missed by 0.1 to 0.3 eV, three of them too low."}, "notes": ["The barrier is the least energy, above the lowest form of one isolated vacancy, at which the hops that were found join into an endless path. The energy to make the vacancy, its binding to other defects, and zero-point motion are left out.", "The supercell has 96 atoms and repeats every 9.5 Å, with the crystal's lattice held. The vacancy is made by removing O²⁻, against a uniform background charge, so no polaron goes with it.", "The potential's own values and the size corrections come from structures that the learned potential PET-MAD relaxed and DFT didn't. The potential was trained on r²SCAN, and has no notion of charge.", "Each energy has its own size correction, for the strain between the defect and its periodic copies, which the potential finds in a cell of 288 atoms. By a sum over point charges, the charge's interaction with its copies makes the barrier too high by about 0.5 eV divided by the static permittivity, which wasn't calculated.", "An element's sites are numbered in the order in which the structure lists them.", "Fixed settings of the search for hops, unless a run says otherwise: BFGS relaxes the defect's forms to 0.015 eV/Å or for 150 steps, whichever comes first. A band starts with 5 to 9 images between its ends, and has springs of 1 eV/Å² and the improved tangent. FIRE moves it to 0.3 eV/Å or for 25 steps, and then, with its top image climbing and looser limits for the others, to 0.04 eV/Å or for 80 steps. A band that passes a resting place is split there. A top image that hasn't settled is then moved on its own, by BFGS. A hop is given up if its ends relax to other places, if over 0.12 eV/Å is left on its top image, or if an atom jumps over 2.2 Å between images. In a larger cell BFGS relaxes each form and saddle to 0.01 eV/Å or for 110 steps, with a saddle kept from moving along its band. Any band still running 120 minutes into the search is stopped, and so is any relaxation at 180 minutes.", "Fixed settings of DFT's correction of a hop: it takes up to 10 quasi-Newton steps, which start from the potential's force constants and move no atom over 0.2 Å. They end once the next is predicted to change the energy by under 0.02 eV, or 0.06 after the last that is allowed, and that change is added. A saddle whose first forces reach 0.15 eV/Å (rms) is also tested by a step off it, if any step is left.", "The values leave out spin–orbit coupling.", "The remaining notes are on the crystal's structure and ground state.", "In a wide-gap oxide of Ti, V, Nb, Ta, Mo or W, the gap in r²SCAN is typically 0 to 15% below the measured edge of absorption, by our tests."], "caution": "Some of these results are doubtful; see the notes after them.", "values": {"barrier_eV": 1.38, "path_crosses_the_crystal": "in the ac plane", "hops_calculated_in_DFT": [{"between": "O1 and O1", "length_Å": 2.78, "saddle_above_the_lowest_form_eV": 1.38}, {"between": "O1 and O1", "length_Å": 2.76, "saddle_above_the_lowest_form_eV": 1.4}], "energy_above_the_lowest_form_eV": {"O1": 0.0, "O2": 0.41}, "neighbours_of_the_moving_ion": {"at_the_limiting_saddle": "1 Ta at 1.87 Å and 1 Al at 2.27 Å", "nearest_other_atom_there": "Ta at 2.34 Å", "nearest_Ta_there_had_they_not_moved": "1.65 Å", "nearest_Ta_when_it_is_on_its_lattice_site": "2 at 2.01 to 2.08 Å"}, "size_correction_in_the_barrier_eV": -0.04, "by_the_learned_potential_alone": {"barrier_eV": 1.56, "energies_along_the_limiting_hop_without_size_correction_eV": [0.0, 0.44, 1.12, 1.6, 1.33, 0.6, 0.0], "limiting_hop_bows_by_Å": 0.2}}, "structure": {"cell": {"a": 4.473, "b": 11.286, "c": 4.759}, "sites": [["Al", "4c", 0, 0.0651, 0.25], ["Ta", "4c", 0, 0.3319, 0.25], ["O", "8d", 0.2261, 0.1873, 0.081], ["O", "8d", 0.2329, 0.0573, 0.5771]], "relaxed_in": "r²SCAN", "starting_structure": "a measured one from the Crystallography Open Database"}, "ground_state": {"method": "r²SCAN", "program": "dft", "energy_above_hull_meV_per_atom": 0, "magnetic_order": "none"}, "notes_on_the_results": {"notes": ["As the potential relaxes it, without DFT, the vacancy is lowest at O1. It is 0.38 eV higher at O2.", "The path that was followed crosses the crystal along c. With other hops, which only the potential followed here and puts no higher than the limiting one, a path crosses the crystal in the ac plane.", "On the potential's vacancy and saddle, r²SCAN found forces of 0.15 eV/Å (rms). Relaxing them in r²SCAN moved atoms by up to 0.03 Å. That took 1 step for the vacancy and 1 step for the saddle.", "Joining hops into one network in all three directions takes 1.99 eV without a size correction, by a calculation that rests partly on structures which only the potential relaxed.", "In the supercell the potential has 1.60 eV for the saddle that limits its own easiest path, and on the same structures, with no atom moved, a second potential, PET-OMat, has 1.57 eV.", "The search follows a limited number of forms and hops, and can miss a lower path. Of 21 candidate hops, 15 were followed to a saddle."]}, "run_times": {"this_property": ["The learned potential PET-MAD, relaxations and nudged elastic bands for a vacancy's hops (95 atoms, at least 15 paths, minima and saddles relaxed again with 287 atoms): 6.8 min on 16 vCPUs (Intel Xeon).", "The learned potential PET-MAD, finite-difference Hessian to precondition DFT's steps, 4 runs (95 atoms): 1.9 to 2.0 min each on 4 vCPUs (AMD EPYC), summing to 7.7 min.", "r²SCAN single point, 10 runs (95 atoms, 1 k-point, charged cell): 18 to 52 s each on 4 vCPUs, summing to 4.7 min.", "Together these used 2.6 vCPU-hours."]}}